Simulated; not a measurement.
{"formula": "CrAlP", "space_group": "I4mm", "property": "Bader charges", "method": {"name": "r²SCAN, with Bader's analysis of the density", "program": "our DFT code", "known_error": "In our tests on over 100 crystals, our DFT code's and VASP's mean charges of an element differed by 0.01 e in the median, and by about 0.3 e at most, in perchlorates, where our DFT code's match a calculation with all the electrons."}, "notes": ["A Bader charge is not an oxidation state: in a salt it's usually smaller, and in an alloy it also counts how the atoms share the space.", "Our own script averages the atoms' charges, and gives any maximum of the density on a bond between two like atoms of a non-metal or metalloid to those atoms.", "The remaining notes are on the crystal's structure and ground state.", "r²SCAN puts the magnetic metals Cr, Fe and Co too low in energy beside many of their compounds, so one that has been made can seem unstable, most of all where that element is among its competing phases."], "caution": "The crystal's structure or ground state is in some doubt; see the notes after the results.", "values": {"mean_charges_e": {"Cr": -0.23, "Al": 1.8, "P": -1.57}, "mean_basin_volumes_Å3": {"Cr": 13.0, "Al": 6.2, "P": 17.4}}, "structure": {"cell": {"a": 3.032, "c": 7.942}, "sites": [["Cr", "2a", 0, 0, 0], ["Al", "2a", 0, 0, 0.3156], ["P", "2a", 0, 0, 0.6308]], "relaxed_in": "r²SCAN", "starting_structure": "a calculated one from the Alexandria database"}, "ground_state": {"method": "r²SCAN", "program": "our DFT code", "energy_above_hull_meV_per_atom": 208, "magnetic_order": "none"}, "notes_on_the_results": {"notes": ["The remaining notes are on the crystal's structure and ground state.", "In r²SCAN, a gap as narrow as this crystal's is often half the real one, or less."]}, "run_times": {"this_property": ["Our DFT code, r²SCAN single point with Bader charges (3 atoms, 972 k-points): 10 s on 4 vCPUs (AMD EPYC)."]}}